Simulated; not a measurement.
{"formula": "B2AsP", "space_group": "I-42d", "property": "band gap", "method": {"name": "HSE06, without phonons or spin–orbit coupling, but for the values that name the coupling", "program": "dft", "known_error": "In our tests on 150 semiconductors to which it gave 1 to 4 eV, HSE06 missed the measured gap by 0.3 eV on average, and was up to about 1 eV too narrow in ionic ones."}, "notes": ["HSE06's band edges were sought on its k-mesh, at points where the ground state's bands lie at or near their edges, and where its own levels pointed to a narrower gap. So a place that symmetry doesn't fix is usually taken from those bands, and is only rough.", "Coordinates of k are in the reciprocal axes of the conventional cell."], "values": {"band_gap_eV": 1.86, "gap_type": "indirect", "valence_top_at": "Γ", "conduction_bottom_at": "near k = (0, 0, 0.39)", "least_direct_gap_eV": 2.05, "least_direct_gap_at": "near k = (0.02, 0, 0.1)", "band_gap_with_spin_orbit_eV": 1.83}, "structure": {"cell": {"a": 4.66, "c": 9.305}, "sites": [["B", "8d", 0.2684, 0.25, 0.125], ["As", "4a", 0, 0, 0], ["P", "4b", 0, 0, 0.5]], "relaxed_in": "r²SCAN", "starting_structure": "a calculated one from the Alexandria database"}, "ground_state": {"method": "r²SCAN", "program": "dft", "energy_above_hull_meV_per_atom": 17, "band_gap_eV": 1.36, "magnetic_order": "none"}, "notes_on_the_results": {"notes": ["At their nearest, the two edges' k-points lie 0.26 Å⁻¹ apart.", "The gap with spin–orbit coupling is HSE06's, less the 0.03 eV that the coupling takes from the gap in r²SCAN on this structure."]}, "run_times": {"this_property": ["HSE06 single point with band energies (8 atoms, 147 k-points, bands at 4 k-points): 38 s on 16 vCPUs (Intel Xeon).", "r²SCAN+SOC single point with band energies (8 atoms, 5×5×5 k-mesh, with a search for the band edges): 22 s on 16 vCPUs (Intel Xeon).", "Together these used 16 vCPU-minutes.", "Of these, the runs added for a study of the band edges with spin–orbit coupling used 5.9 vCPU-minutes."]}}